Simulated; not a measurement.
{"formula": "Y2SnI2", "space_group": "P-3m1", "property": "Bader charges", "method": {"name": "r²SCAN+rVV10, with Bader's analysis of the density", "program": "our DFT code", "known_error": "In our tests on over 100 crystals, our DFT code's and VASP's mean charges of an element differed by 0.01 e in the median, and by about 0.3 e at most, in perchlorates, where our DFT code's match a calculation with all the electrons."}, "notes": ["A Bader charge is not an oxidation state: in a salt it's usually smaller, and in an alloy it also counts how the atoms share the space.", "Our own script averages the atoms' charges, and gives any maximum of the density on a bond between two like atoms of a non-metal or metalloid to those atoms.", "The values leave out spin–orbit coupling."], "caution": "The crystal's structure or ground state is in some doubt; see the notes after the results.", "structure": {"cell": {"a": 4.363, "c": 10.677}, "sites": [["Y", "2d", "1/3", "2/3", 0.158], ["Sn", "1a", 0, 0, 0], ["I", "2d", "1/3", "2/3", 0.6615]], "relaxed_in": "r²SCAN+rVV10", "starting_structure": "a calculated one from the Alexandria database"}, "values": {"mean_charges_e": {"Y": 1.75, "Sn": -2.02, "I": -0.74}, "mean_basin_volumes_Å3": {"Y": 17.2, "Sn": 42.8, "I": 48.9}}, "ground_state": {"method": "r²SCAN+rVV10", "program": "our DFT code", "energy_above_hull_meV_per_atom": 0, "magnetic_order": "none"}, "notes_on_the_results": {"notes": ["The remaining notes are on the crystal's structure and ground state.", "In r²SCAN+rVV10, a gap as narrow as this crystal's is often half the real one, or less.", "Spin–orbit coupling takes the ground state's density of states at the Fermi level from 0.00 to 0.04 per eV per atom."]}, "run_times": {"this_property": ["Our DFT code, r²SCAN+rVV10 single point with Bader charges (5 atoms, 605 k-points): 17 s on 4 vCPUs (Intel Xeon)."]}}